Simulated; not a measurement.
{"formula": "BaMg2N2", "space_group": "P-3m1", "property": "Bader charges", "method": {"name": "r²SCAN, with Bader's analysis of the density", "program": "our DFT code", "known_error": "In our tests on over 100 crystals, our DFT code's and VASP's mean charges of an element differed by 0.01 e in the median, and by about 0.3 e at most, in perchlorates, where our DFT code's match a calculation with all the electrons."}, "notes": ["A Bader charge is not an oxidation state: in a salt it's usually smaller, and in an alloy it also counts how the atoms share the space.", "Our own script averages the atoms' charges, and gives any maximum of the density on a bond between two like atoms of a non-metal or metalloid to those atoms.", "The remaining notes are on the crystal's structure and ground state.", "The gap in r²SCAN is typically 20 to 30% too narrow, by our tests."], "values": {"mean_charges_e": {"Ba": 1.28, "Mg": 1.64, "N": -2.28}, "mean_basin_volumes_Å3": {"Ba": 23.8, "Mg": 5.6, "N": 21.7}}, "structure": {"cell": {"a": 3.679, "c": 6.701}, "sites": [["Ba", "1a", 0, 0, 0], ["Mg", "2d", "1/3", "2/3", 0.3775], ["N", "2d", "1/3", "2/3", 0.7057]], "relaxed_in": "r²SCAN", "starting_structure": "a calculated one from the Open Quantum Materials Database"}, "ground_state": {"method": "r²SCAN", "program": "our DFT code", "energy_above_hull_meV_per_atom": 79, "magnetic_order": "none"}, "run_times": {"this_property": ["Our DFT code, r²SCAN single point with Bader charges (5 atoms, 576 k-points): 6 s on 4 vCPUs (AMD EPYC)."]}}